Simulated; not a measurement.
{"formula": "Y8CN3", "space_group": "R-3m", "property": "Bader charges", "method": {"name": "r²SCAN+rVV10, with Bader's analysis of the density", "program": "our DFT code", "known_error": "In our tests on over 100 crystals, our DFT code's and VASP's mean charges of an element differed by 0.01 e in the median, and by about 0.3 e at most, in perchlorates, where our DFT code's match a calculation with all the electrons."}, "notes": ["A Bader charge is not an oxidation state: in a salt it's usually smaller, and in an alloy it also counts how the atoms share the space.", "Our own script averages the atoms' charges, and gives any maximum of the density on a bond between two like atoms of a non-metal or metalloid to those atoms.", "Electrons between the atoms, as in an electride, count as an atom's unless the density has a maximum there."], "caution": "Some of these results are doubtful; see the notes after them.", "structure": {"cell": {"a": 7.069, "c": 17.793}, "sites": [["Y", "6c", 0, 0, 0.2592], ["Y", "18h", 0.1652, 0.8348, 0.5914], ["C", "3a", 0, 0, 0], ["N", "9e", 0.5, 0, 0]], "relaxed_in": "r²SCAN+rVV10", "starting_structure": "a calculated one from the Alexandria database"}, "values": {"mean_charges_e": {"Y": null, "C": -2.46, "N": -2.08}, "mean_basin_volumes_Å3": {"Y": 20.8, "C": 21.0, "N": 16.9}, "electrons_outside_the_atoms_per_formula_unit": null}, "ground_state": {"method": "r²SCAN+rVV10", "program": "our DFT code", "energy_above_hull_meV_per_atom": 52, "magnetic_order": "antiferromagnetic"}, "notes_on_the_results": {"notes": ["The density has maxima away from the nuclei, whose 1.56 electrons per formula unit belong to no atom.", "Some are so faint that a small change of the density could remove them. Y has +1.28 e with them and about +1.09 without, so its charge is not settled.", "The basins leave out 7% of the cell, where the density is under 0.001 electrons per bohr³ or belongs to no atom.", "The remaining notes are on the crystal's structure and ground state.", "Only some starts reach its moments, and DFT often gives such a metal moments that the real one lacks, so this one's may not be real."]}, "run_times": {"this_property": ["Our DFT code, r²SCAN+rVV10 single point with Bader charges, 2 runs (24 atoms, 196 k-points, spin-polarised): 2.0 to 3.9 min each on 16 vCPUs (AMD EPYC)."]}}